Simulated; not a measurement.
{"formula": "GaAlTeO6", "space_group": "P4_2nm", "property": "electronic permittivity and Born charges", "method": {"name": "HSE06 perturbation theory, with the ions held, on the structure from r²SCAN", "program": "dft", "known_error": "In our tests of HSE06 on 19 crystals without moments, the electronic permittivity was typically 2% from the measured one, and at worst 35% too low."}, "notes": ["The indices and the reflectance, at normal incidence, hold well below the gap and above the vibrations, and the polarisability is by Clausius and Mossotti's relation. A single permittivity is a mean over directions, and the single index and the reflectance follow from the mean electronic permittivity. The principal indices are listed lowest first, and the birefringence is their spread.", "Tensors have x along a and y in the plane of a and b, and a Born tensor is that of the atom at its site's listed position, with a row for each direction of the field. An element's sites are numbered in the structure's order.", "The structure's stability wasn't tested in HSE06.", "The values leave out spin–orbit coupling.", "The remaining notes are on the crystal's structure and ground state.", "The gap in r²SCAN is typically 20 to 30% too narrow, by our tests."], "caution": "Some of these results are doubtful; see the notes after them.", "structure": {"cell": {"a": 4.506, "c": 8.854}, "sites": [["Ga", "2a", 0, 0, 0], ["Al", "2a", 0, 0, 0.3303], ["Te", "2a", 0, 0, 0.6654], ["O", "4c", 0.1907, 0.1907, 0.4973], ["O", "4c", 0.1965, 0.1965, 0.1697], ["O", "4c", 0.1988, 0.1988, 0.8283]], "relaxed_in": "r²SCAN", "starting_structure": "a calculated one from the Alexandria database"}, "values": {"electronic_permittivity": 3.66, "refractive_index": 1.91, "principal_refractive_indices": [1.886, 1.886, 1.966], "birefringence": 0.079, "reflectance_below_the_gap": 0.098, "electronic_polarisability_Å3_per_formula_unit": 10.1, "electronic_permittivity_tensor": [[3.56, 0, 0], [0, 3.56, 0], [0, 0, 3.86]], "born_charges_e": [{"site": "Ga", "mean": 3.48, "tensor": [[3.37, -0.33, 0], [-0.33, 3.37, 0], [0, 0, 3.68]]}, {"site": "Al", "mean": 3.28, "tensor": [[3.19, -0.34, 0], [-0.34, 3.19, 0], [0, 0, 3.45]]}, {"site": "Te", "mean": 5.25, "tensor": [[5.18, -0.54, 0], [-0.54, 5.18, 0], [0, 0, 5.4]]}, {"site": "O1", "mean": -1.97, "tensor": [[-1.88, -0.56, 0.19], [-0.56, -1.88, 0.19], [0.08, 0.08, -2.17]]}, {"site": "O2", "mean": -2.08, "tensor": [[-2.18, -0.83, 0], [-0.83, -2.18, 0], [-0.04, -0.04, -1.89]]}, {"site": "O3", "mean": -1.95, "tensor": [[-1.82, -0.48, -0.1], [-0.48, -1.82, -0.1], [-0.11, -0.11, -2.21]]}]}, "ground_state": {"method": "r²SCAN", "program": "dft", "energy_above_hull_meV_per_atom": 3, "magnetic_order": "none"}, "notes_on_the_results": {"notes": ["Those differ slightly, which adds to the error of any difference between the runs, and can by itself fail a check.", "The field's k-mesh was a little too coarse. So HSE06's response is corrected by two thirds of the change that r²SCAN shows from that mesh to a converged one, since HSE06's electronic permittivity changed by about that share in our tests. Uncorrected, the mean electronic permittivity is 3.65."]}, "run_times": {"this_property": ["HSE06 single point (18 atoms, 32 k-points): 15 s on 16 vCPUs (AMD EPYC).", "HSE06 DFPT permittivity and Born charges with their ground state (18 atoms, 32 k-points): 5.2 min on 16 vCPUs (AMD EPYC).", "r²SCAN DFPT permittivity and Born charges with their ground state (18 atoms, 32 k-points): 75 s on 4 vCPUs (AMD EPYC).", "r²SCAN DFPT permittivity and Born charges with their ground state (18 atoms, 72 k-points, further k-points of its own for the field's response): 33 s on 16 vCPUs (AMD EPYC).", "Together these used 1.7 vCPU-hours."]}}